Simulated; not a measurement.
{"series": "Loss of L from Cu(hfac)2L as a neutral molecule, in the gas", "what_changes": "the ligand L", "about": "These values are gathered from the members' own records, and the series may have further members that aren't given here. A pair of members is compared in the methods that have both. The methods disagree on it if two put it in opposite orders, each by more than any stated margin, and it's otherwise too close to tell if one is within that margin. Signs are counted likewise. A percentage is null where the mean size is within the margin. Agreement between methods doesn't show that they're right.", "quantities": [{"quantity": "the reaction's enthalpy at 298 K, in kJ/mol", "methods_and_checks": ["Single points, in Gaussian bases, on PBE0-D3(BJ) structures, with shared vibrational and spin–orbit terms. CCSD(T) is in a triple-zeta basis, with MP2's correction to quadruple zeta. A member may never have been made. The check that follows covers only the members that are marked as within it. On 25 measured binding enthalpies of neutral ligands (mostly CO on transition metals, and amines and ethers on group 13), ωB97M-V is off by a mean of 13 kJ/mol (12%), and misses the marks that were set beforehand."], "members": [{"member": "Cu(hfac)2(C2H4) (L = C2H4, ethylene)", "note": "It's within the check. In the lowest form found, C2H4 is only loosely held, over 1.3 times the sum of the covalent radii from the centre.", "ωB97M-V": 28.5, "PBE0-D3(BJ)": 26.2, "r²SCAN-D4": 27.0, "ωB97M(2)": 26.7}, {"member": "Cu(hfac)2(CO) (L = CO, carbonyl)", "note": "It's within the check. In the lowest form found, CO is only loosely held, over 1.3 times the sum of the covalent radii from the centre.", "ωB97M-V": 14.4, "PBE0-D3(BJ)": 14.5, "r²SCAN-D4": 13.7, "ωB97M(2)": 13.9}, {"member": "Cu(hfac)2(PH3) (L = PH3, phosphine)", "note": "It's within the check.", "ωB97M-V": 25.8, "PBE0-D3(BJ)": 28.0, "r²SCAN-D4": 27.0, "ωB97M(2)": 25.8}, {"member": "Cu(hfac)2(PMe3) (L = PMe3, trimethylphosphine)", "note": "It's within the check.", "ωB97M-V": 85.9, "PBE0-D3(BJ)": 88.8, "r²SCAN-D4": 92.2, "ωB97M(2)": 91.8}, {"member": "Cu(hfac)2(AsH3) (L = AsH3, arsine)", "note": "It's within the check.", "ωB97M-V": 21.6, "PBE0-D3(BJ)": 23.0, "r²SCAN-D4": 21.0, "ωB97M(2)": 22.7}, {"member": "Cu(hfac)2(NH3) (L = NH3, ammine)", "note": "It's within the check.", "ωB97M-V": 62.0, "PBE0-D3(BJ)": 58.7, "r²SCAN-D4": 57.3, "ωB97M(2)": 60.2}, {"member": "Cu(hfac)2(NH2Me) (L = NH2Me, methylamine)", "note": "It's within the check.", "ωB97M-V": 77.6, "PBE0-D3(BJ)": 72.4, "r²SCAN-D4": 72.8, "ωB97M(2)": 77.4}, {"member": "Cu(hfac)2(NHMe2) (L = NHMe2, dimethylamine)", "note": "It's within the check.", "ωB97M-V": 85.4, "PBE0-D3(BJ)": 78.4, "r²SCAN-D4": 80.4, "ωB97M(2)": 87.1}, {"member": "Cu(hfac)2(NMe3) (L = NMe3, trimethylamine)", "note": "It's within the check.", "ωB97M-V": 82.5, "PBE0-D3(BJ)": 71.3, "r²SCAN-D4": 74.7, "ωB97M(2)": 84.5}, {"member": "Cu(hfac)2(py) (L = py, pyridine)", "note": "It's within the check.", "ωB97M-V": 77.3, "PBE0-D3(BJ)": 72.0, "r²SCAN-D4": 73.3, "ωB97M(2)": 78.9}, {"member": "Cu(hfac)2(NCMe) (L = NCMe, acetonitrile)", "note": "It's within the check. ", "ωB97M-V": 44.7, "PBE0-D3(BJ)": 41.3, "r²SCAN-D4": 44.2, "ωB97M(2)": 43.2}, {"member": "Cu(hfac)2(OH2) (L = OH2, aqua)", "note": "It's within the check.", "ωB97M-V": 37.2, "PBE0-D3(BJ)": 32.9, "r²SCAN-D4": 35.9, "ωB97M(2)": 34.9}, {"member": "Cu(hfac)2(OMe2) (L = OMe2, dimethyl ether)", "note": "It's within the check.", "ωB97M-V": 56.1, "PBE0-D3(BJ)": 48.2, "r²SCAN-D4": 51.2, "ωB97M(2)": 55.0}, {"member": "Cu(hfac)2(thf) (L = thf, tetrahydrofuran)", "note": "It's within the check.", "ωB97M-V": 65.5, "PBE0-D3(BJ)": 56.3, "r²SCAN-D4": 58.8, "ωB97M(2)": 64.3}, {"member": "Cu(hfac)2(SMe2) (L = SMe2, dimethyl sulfide)", "note": "It's within the check.", "ωB97M-V": 55.4, "PBE0-D3(BJ)": 54.3, "r²SCAN-D4": 54.5, "ωB97M(2)": 55.1}], "agreement": {"margin": 4.0, "all methods": {"on_each_member's_sign": {"agree": 15, "disagree": 0}, "on_each_pair's_order": {"agree": 92, "disagree": 0, "too_close_to_tell": 13}}, "PBE0-D3(BJ) against ωB97M-V": {"on_each_member's_sign": {"agree": 15, "disagree": 0}, "on_each_pair's_order": {"agree": 94, "disagree": 0, "too_close_to_tell": 11}, "mean_difference": -3.57, "mean_absolute_difference_as_percent_of_the_mean_size": 8.1, "mean_absolute_difference_in_changes_between_members_as_percent_of_their_mean_size": 17.1}, "r²SCAN-D4 against ωB97M-V": {"on_each_member's_sign": {"agree": 15, "disagree": 0}, "on_each_pair's_order": {"agree": 95, "disagree": 0, "too_close_to_tell": 10}, "mean_difference": -2.39, "mean_absolute_difference_as_percent_of_the_mean_size": 6.2, "mean_absolute_difference_in_changes_between_members_as_percent_of_their_mean_size": 13.6}, "ωB97M(2) against ωB97M-V": {"on_each_member's_sign": {"agree": 15, "disagree": 0}, "on_each_pair's_order": {"agree": 96, "disagree": 0, "too_close_to_tell": 9}, "mean_difference": 0.107, "mean_absolute_difference_as_percent_of_the_mean_size": 2.8, "mean_absolute_difference_in_changes_between_members_as_percent_of_their_mean_size": 7.8}}}, {"quantity": "the length of the bond that breaks, in Å", "methods_and_checks": ["Relaxed in PBE0-D3(BJ), in the DFT code. On 33 measured gas-phase bond lengths, PBE0-D3(BJ) is off by a mean of 0.009 Å (0.5%), and passes the marks that were set beforehand."], "members": [{"member": "Cu(hfac)2(PH3) (L = PH3, phosphine)", "PBE0-D3(BJ)": 2.787}, {"member": "Cu(hfac)2(PMe3) (L = PMe3, trimethylphosphine)", "PBE0-D3(BJ)": 2.303}, {"member": "Cu(hfac)2(AsH3) (L = AsH3, arsine)", "PBE0-D3(BJ)": 2.951}, {"member": "Cu(hfac)2(NH3) (L = NH3, ammine)", "PBE0-D3(BJ)": 2.015}, {"member": "Cu(hfac)2(NH2Me) (L = NH2Me, methylamine)", "PBE0-D3(BJ)": 2.016}, {"member": "Cu(hfac)2(NHMe2) (L = NHMe2, dimethylamine)", "PBE0-D3(BJ)": 2.018}, {"member": "Cu(hfac)2(NMe3) (L = NMe3, trimethylamine)", "PBE0-D3(BJ)": 2.056}, {"member": "Cu(hfac)2(py) (L = py, pyridine)", "PBE0-D3(BJ)": 2.011}, {"member": "Cu(hfac)2(NCMe) (L = NCMe, acetonitrile)", "PBE0-D3(BJ)": 2.418}, {"member": "Cu(hfac)2(OH2) (L = OH2, aqua)", "PBE0-D3(BJ)": 2.363}, {"member": "Cu(hfac)2(OMe2) (L = OMe2, dimethyl ether)", "PBE0-D3(BJ)": 2.321}, {"member": "Cu(hfac)2(thf) (L = thf, tetrahydrofuran)", "PBE0-D3(BJ)": 2.302}, {"member": "Cu(hfac)2(SMe2) (L = SMe2, dimethyl sulfide)", "PBE0-D3(BJ)": 2.649}]}]}